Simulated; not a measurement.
{"formula": "C15H9NO4S", "space_group": "P-1", "property": "spin–orbit splittings at the band edges", "method": {"name": "r²SCAN with spin–orbit coupling", "program": "dft", "known_error": "In our tests on 11 semiconductors with no atom heavier than tellurium, r²SCAN's split-off energies were typically 5% under the measured ones (in Carrier and Wei, arXiv:cond-mat/0403409), while its gaps are usually too narrow, and its spin splittings have had only one test against measurement (Sakano et al., arXiv:1205.3005)."}, "notes": ["The bands, and so the gap, were made self-consistent with spin–orbit coupling, with no atom moved.", "The crystal has an inversion, which with time reversal keeps every level twofold, so no band's spins are split.", "Coordinates of k are in the reciprocal axes of the conventional cell.", "The remaining notes are on the crystal's structure and ground state.", "In a crystal of molecules, the gap in r²SCAN+rVV10 was typically 35 to 45% narrower than by G₀W₀ in our tests."], "values": {"r²SCAN_gap_without_the_coupling_eV": 2.46, "r²SCAN_gap_with_the_coupling_eV": 2.46, "valence_top_at": "near k = (0, 0.5, −0.37)", "conduction_bottom_at": "zone-boundary point k = (0.5, 0, 0)", "valence_spin_splitting_meV": 0, "valence_spin_splitting_coefficient_α_eV_Å": 0, "conduction_spin_splitting_meV": 0, "conduction_spin_splitting_coefficient_α_eV_Å": 0}, "structure": {"cell": {"a": 6.024, "b": 7.822, "c": 14.332, "alpha": 100.27, "beta": 93.2, "gamma": 111.66}, "sites": [["C", "2i", -0.0038, 0.0509, 0.2069], ["C", "2i", 0.0508, 0.2576, 0.6212], ["C", "2i", 0.0403, 0.8929, 0.2344], ["C", "2i", 0.0568, 0.2802, 0.1065], ["C", "2i", 0.1042, 0.6541, 0.85], ["C", "2i", 0.1089, 0.1337, 0.1337], ["C", "2i", 0.1308, 0.2199, 0.7062], ["C", "2i", 0.1638, 0.8786, 0.749], ["C", "2i", 0.214, 0.7347, 0.777], ["C", "2i", 0.1961, 0.8539, 0.4286], ["C", "2i", 0.2119, 0.3888, 0.5776], ["C", "2i", 0.353, 0.1888, 0.0128], ["C", "2i", 0.3747, 0.3058, 0.7428], ["C", "2i", 0.4532, 0.4768, 0.6159], ["C", "2i", 0.4646, 0.5682, 0.3031], ["H", "2i", 0.1407, 0.5404, 0.8717], ["H", "2i", 0.1465, 0.4188, 0.5131], ["H", "2i", 0.2523, 0.9399, 0.6924], ["H", "2i", 0.2749, 0.5055, 0.2751], ["H", "2i", 0.3405, 0.6855, 0.7423], ["H", "2i", 0.3287, 0.9836, 0.0903], ["H", "2i", 0.4401, 0.2737, 0.8069], ["H", "2i", 0.4229, 0.4198, 0.4174], ["H", "2i", 0.4321, 0.8667, 0.5286], ["O", "2i", 0.1974, 0.8418, 0.2048], ["O", "2i", 0.2663, 0.7789, 0.4935], ["O", "2i", 0.3193, 0.0087, 0.4126], ["O", "2i", 0.495, 0.1714, 0.9586], ["N", "2i", 0.2692, 0.0868, 0.0809], ["S", "2i", 0.2211, 0.3605, 0.0164]], "relaxed_in": "r²SCAN+rVV10", "starting_structure": "a measured one from the Crystallography Open Database"}, "ground_state": {"method": "r²SCAN+rVV10", "program": "dft", "energy_above_hull_meV_per_atom": 210, "magnetic_order": "none"}, "notes_on_the_results": {"notes": ["Without the coupling, neither edge is a threefold level that lies clear of the other bands, so no split-off energy is given.", "The remaining notes are on the crystal's structure and ground state.", "Its volume ends 5% smaller than in the measured structure from which it began. The calculation leaves out thermal and zero-point expansion."]}, "run_times": {"this_property": ["r²SCAN single point, 2 runs (60 atoms): 11 s (18 k-points) and 22 s (80 k-points) on 16 vCPUs.", "r²SCAN single point with band energies, 3 runs (60 atoms, 18 k-points): from 10 s (bands at 30 k-points) to 33 s (bands at 79 k-points) on 16 vCPUs, summing to 58 s.", "r²SCAN+SOC single point with band energies (60 atoms, 18 k-points, with a search for the band edges over many further k-points): 44 s on 16 vCPUs (Intel Xeon).", "Together these used 36 vCPU-minutes."]}}